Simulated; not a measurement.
{"formula": "BaCuAs", "space_group": "P6_3/mmc", "property": "surface energy and work function", "of": {"face": "(0 0 0 1)", "termination": "half a plane of Ba, with CuAs at 2.30 Å beneath it as cut"}, "method": {"name": "r²SCAN+rVV10 on a slab", "program": "dft", "known_error": "In our r²SCAN tests, work functions were 0.2 eV too low on average and up to 0.7 (37 faces of 16 crystals), and five elements' mean surface energies within 21% of measurement; compounds' are untested."}, "notes": ["Those differ slightly, which adds to the error of any difference between the runs, and can by itself fail a check.", "The surface stress is rough: in our test on one face of a metal, it went from 0.8 to 1.9 N/m with the mesh and the thickness.", "The cut leaves half of one plane on each side, and a face that ends in a whole plane can have very different values.", "The cut breaks 18.6 Ba–As (3.39 Å) and 18.6 Ba–Cu (3.39 Å) bonds per nm², for the two new faces together.", "The slab is bare and stoichiometric. A learned potential (PET-OMat) chose its cut and starting positions, from which r²SCAN+rVV10 relaxed it. A reconstruction may have been missed, and no other thickness was tried."], "structure": {"cell": {"a": 4.315, "c": 9.19}, "sites": [["Ba", "2a", 0, 0, 0], ["Cu", "2c", "1/3", "2/3", 0.25], ["As", "2d", "1/3", "2/3", 0.75]], "relaxed_in": "r²SCAN+rVV10", "starting_structure": "a calculated one from the Materials Project", "slab": {"atoms": 24, "thickness_A": 18.4, "surface_cell": {"a": 4.32, "b": 7.47, "gamma": 90.0}}}, "values": {"surface_energy_J_per_m2": 1.06, "work_function_eV": 1.79, "tensile_surface_stress_averaged_over_directions_N_per_m": 0.7, "outer_atoms_move_out_from_slab_middle_A": {"Ba": -0.34}}, "ground_state": {"method": "r²SCAN+rVV10", "program": "dft", "energy_above_hull_meV_per_atom": 0, "magnetic_order": "none"}, "run_times": {"this_property": ["The learned potential PET-OMat, first guess at the structure, which DFT may not use (6 atoms): 8 s on 4 vCPUs (Intel Xeon).", "The learned potential PET-OMat, screening and relaxations of candidate slabs, 3 runs (at most 112 atoms): from 19 s (1 face) to 2.3 min (13 faces) on 16 vCPUs (AMD EPYC), summing to 3.5 min.", "r²SCAN+rVV10 relaxation in a fixed cell, 3 runs (cell with vacuum): from 38 s (24 atoms, 45 k-points, 5 steps) to 77 s (24 atoms, 36 k-points, 6 steps) on 16 vCPUs (AMD EPYC), summing to 2.8 min.", "r²SCAN+rVV10 single point, 3 runs: from 29 s (12 atoms, 832 k-points) to 95 s (24 atoms, 78 k-points, cell with vacuum) on 16 vCPUs (AMD EPYC), summing to 3.0 min.", "r²SCAN+rVV10 single point, 2 runs (6 atoms): 78 s (1,404 k-points) and 92 s (1,495 k-points) on 4 vCPUs (AMD EPYC).", "r²SCAN+rVV10 single point with band energies, 2 runs (bands at 21 k-points, cell with vacuum): 70 s (30 atoms, 65 k-points) and 2.0 min (24 atoms, 78 k-points) on 16 vCPUs (AMD EPYC).", "r²SCAN+rVV10 single point (24 atoms, 104 k-points, cell with vacuum): 2.3 min on 16 vCPUs (AMD EPYC).", "Together these used 4.1 vCPU-hours.", "These runs were for 3 cuts of its faces together."]}}